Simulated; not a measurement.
{"formula": "InGaSb2", "space_group": "R3m", "property": "band gap", "method": {"name": "HSE06, without phonons or spin–orbit coupling, but for the values that name the coupling", "program": "dft"}, "notes": ["The change that spin–orbit coupling makes to the gap is from HSE06 made self-consistent with it.", "In our tests on 16 gaps under 4 eV, HSE06 with the coupling was 0.2 eV narrower than measured on average, and it can be 1 eV narrower in an ionic crystal."], "caution": "Some of these results are doubtful; see the notes after them.", "structure": {"cell": {"a": 4.463, "c": 21.955}, "sites": [["In", "3a", 0, 0, 0], ["Ga", "3a", 0, 0, 0.4992], ["Sb", "3a", 0, 0, 0.1284], ["Sb", "3a", 0, 0, 0.6195]], "relaxed_in": "r²SCAN+rVV10", "starting_structure": "a calculated one from the Alexandria database"}, "values": {"band_gap_eV": 0.16, "gap_type": "direct", "valence_top_at": "Γ", "conduction_bottom_at": "Γ", "least_direct_gap_eV": 0.16, "band_gap_with_spin_orbit_eV": 0.0}, "measured": ["Measured on Ga0.5In0.5Sb (alloy, F-43m): band gap 0.43 eV.", "Measured on Ga0.5In0.5Sb (alloy, F-43m): band gap 0.34 eV."], "ground_state": {"method": "r²SCAN+rVV10", "program": "dft", "energy_above_hull_meV_per_atom": 24, "band_gap_eV": 0.0, "band_gap_with_spin_orbit_eV": 0.0, "magnetic_order": "none"}, "notes_on_the_results": {"notes": ["With the coupling, any gap is under 0.05 eV.", "The remaining notes are on the crystal's structure and ground state.", "Another structure of this formula, one from Alexandria in space group I-42d, lies 18 meV per atom below the crystal.", "The ground state's bands, in r²SCAN+rVV10, touch or overlap only slightly, and that functional can close a real gap."], "on_the_method": {"known_error": "In our tests on 27 semiconductors to which it gave under 1 eV, HSE06 missed the measured gap by 0.2 eV on average."}}, "run_times": {"this_property": ["HSE06 single point with band energies, 4 runs (4 atoms, 108 k-points): from 15 s (bands at 1 k-point) to 19 s (bands at 3 k-points) on 16 vCPUs (AMD EPYC), summing to 65 s.", "HSE06+SOC single point with band energies (4 atoms, 108 k-points, bands at 1 k-point): 85 s on 16 vCPUs (AMD EPYC).", "Together these used 40 vCPU-minutes."]}}